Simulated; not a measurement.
{"property": "core-level binding energies and their shifts (XPS)", "surface": "amorphous SiO₂ with 4.1 OH per nm²", "species": "What this step leaves on the surface.", "step": "Later ligand exchange, on amorphous SiO₂ with 4.1 OH per nm²: first SiH(NMe₂)₃ binds at O–H and loses NMe₂ as HNMe₂; and in this step the grafted group loses NMe₂ as HNMe₂ to another O–H", "equation": "O–H* + O–SiH(NMe₂)₂* → (O)₂SiH(NMe₂)* + HNMe₂", "notation": "A star marks what is bound to the surface. The atoms before a grafted atom count the surface's hydrogens that its ligands have taken, and it may be bonded to more. NMe₂ is dimethylamido.", "molecules": ["SiH(NMe₂)₃, tris(dimethylamino)silane (3DMAS)", "HNMe₂, dimethylamine"], "structure_from": "r²SCAN+rVV10 in our DFT code relaxed it, after a search with a learned potential. In that functional the step's energy is +0.28 eV, where a negative one is downhill. That doesn't show that the step occurs, and the product may have lower forms.", "series": ["Core levels after a step on several surfaces: first SiH(NMe₂)₃ binds at X–H and loses NMe₂ as HNMe₂; and in this step the grafted group loses NMe₂ as HNMe₂ to another X–H, changing the surface", "Core levels after a step on amorphous SiO₂ with 4.1 OH per nm²: first SiHL₃ binds at O–H and loses L as HL; and in this step the grafted group loses L as HL to another O–H, changing the ligand L", "Core levels after a step on amorphous SiO₂ with 4.1 OH per nm²: first a precursor of Si binds at O–H and loses NMe₂ as HNMe₂; and in this step the grafted group loses NMe₂ as HNMe₂ to another O–H, changing the rest of the precursor", "Core levels after a step on amorphous SiO₂ with 4.1 OH per nm²: SiH(NMe₂)₃ loses one NMe₂ after another, the first as it arrives from the gas, changing the number of ligands already lost"], "slab": "The slab was cut from a glass that the learned potential PET-MAD-S 1.6 quenched from the melt, and that r²SCAN+rVV10 relaxed to zero stress. Its lower part is held, and the cut bonds there are capped with H or OH. That potential chose which silanols to condense, and annealed the top, and r²SCAN+rVV10 then chose among several forms. Here its cell has 60 O, 30 Si, 17 H, 2 C and N in all, on 1.45 nm², which makes 0.69 of the added species per nm². This is one patch of 1.5 nm² of one glass, whose sites differ from each other and from other patches'. It has strained small rings, and hollows about 5 Å deep. The clean face is metastable, as a rearranged form of a slab of 101 atoms lies about 1.6 eV lower in r²SCAN+rVV10.", "definition": "A binding energy is the energy that takes one electron out of that atom's core shell, with the other electrons relaxed and the nuclei held, as in the main line of an X-ray photoelectron spectrum (XPS). It counts from the clean face's vacuum level, with the substrate's own lines held where they are on the clean face, as spectra are aligned in practice. A measured spectrum counts from the sample's Fermi level, and so lies several eV lower, so it's the distances between the lines here, the substrate's included, that compare with one. A shift is this line less the other, so that a positive one is a higher binding energy. Its initial-state part is the change in the depth of the shell's Kohn–Sham level without a hole, and its final-state part is the rest, which is negative where the hole is better screened. Satellites, multiplets and vibrations are left out.", "method": "Plane-wave PAW DFT in VASP 6.6.1, in r²SCAN, HSE06 and PBEsol, all on that one structure, with a cutoff of 450 eV, real-space projectors, Gaussian smearing of 0.05 eV, the Γ point, and the Coulomb kernel cut off across the vacuum. The PAW files are O, Si_GW, H, C and N_GW. Each energy is the difference of two self-consistent total energies, with and without the hole (ΔSCF). The hole is spherical and has no spin, and the rest of the core is frozen. The runs have no spin. The electron leaves the slab. Our own classical correction turns the thin slab, with a hole in every cell, into a thick solid with one hole. It treats the hole as a charge in a layered dielectric (after Komsa and Pasquarello, Phys. Rev. Lett. 110, 095505, 2013), whose permittivity is the slab's own answer to a field in r²SCAN. With a hole the bands' fillings are held, with few or no empty bands, so VASP's warnings of too few bands and of their order are expected. The energy is minimised until a step gains under 3 meV, or for at most 16 steps (twice, if those still gain over 30), in PBEsol from the ground state's orbitals, and then in each other functional from the last one's. That aims at the state which grows out of the ground state, though where the hole pulls an empty level down, electrons can drift into it. Charges are Bader's, from critic2, and count the hole's own. They're only a rough guide to a shift, since a hole makes its atom's basin swell, and the border between two atoms of one element moves easily. So a species' gain of Bader electrons overstates what the hole draws from the slab, most of all where its atom is bonded to the surface. A bond here is a distance within about 0.4 Å of the sum of two covalent radii. For H that is 0.3 Å, so a line's fragment may be named without an H that bridges to the surface.", "scale": "The calculation gives only differences, so each functional is made to match one measured line of each element, which no shift depends on: Si 2p3/2 at 107.1 eV in SiH4 gas (our estimate from the 107.3 eV that Ozaki et al., 2016 give for Si 2p, which we take for the doublet's centre); N 1s at 405.52 eV in NH3 gas (as given by Jana and Herbert, 2023); C 1s at 290.84 eV in CH4 gas (as given by Wang and Chong, 2025); O 1s at 539.9 eV in H2O gas (as given by Ozaki et al., 2016).", "known_errors": "Our lab check was on OH, water and small molecules on oxides, half of them on TiO₂. r²SCAN missed 14 measured shifts between two lines of one element in one sample by 0.30 eV on average, or 11% of their mean size (HSE06 by 0.31 eV and PBEsol by 0.29 eV), and by 1.1 at most, and had the right sign in 14 of the 14 of 0.2 eV or more. It missed 4 distances between lines of unlike elements by 0.34 eV on average, or 0.16% (HSE06 by 0.26 eV and PBEsol by 0.53 eV), and by 0.5 at most. That met our own marks. It had no case like this one, with such a species on this sort of substrate, so these values' errors may be larger. On the molecules by which we chose the PAW files, r²SCAN's shifts differed on average from those of all-electron PySCF, whose whole core relaxes, by 0.18 eV for Si (7%; 6 molecules; 0.11 eV in the final-state part alone), 0.04 eV for N (1%; 8 molecules; 0.02 eV in the final-state part alone), 0.05 eV for C (1%; 10 molecules; 0.03 eV in the final-state part alone) and 0.03 eV for O (2%; 8 molecules; 0.05 eV in the final-state part alone). In tests on a few insulators and semiconductors, a line moved by 0.03 eV on average and 0.16 at most with the holes twice as far apart, at the same coverage (21 holes, in PBEsol); by 0.03 eV on average and 0.10 at most with a thicker slab (9 holes, in PBEsol); by 0.01 eV on average and 0.08 at most with a finer k-mesh (15 holes, in PBEsol); by 0.03 eV on average and 0.13 at most with a cutoff of 600 eV and exact projectors (9 holes, in r²SCAN). Between our thin slabs of one compound, the distance of the substrate's own lines from each other varies by up to about 0.4 eV (0.7 in SrTiO₃). No shift of a surface species from a free molecule was checked against measurements, and such a one also has the error of the face's vacuum level. The lines are for this coverage, and include the field of the species in the other cells. In three PBEsol tests outside metals, a quarter of the coverage moved a line by 0.14 to 0.37 eV, or 14 to 27% of the species' change to the vacuum level. A line also depends on its structure: bonds 0.02 Å shorter moved one molecule's Hf 4f by 0.22 eV.", "substrate": {"about": "Its own lines are of a hole on one atom near the clean slab's middle, which is only 5 Å under its outermost atoms, moved by their initial-state shifts to the mean of that element's atoms there.", "binding_energy_eV": {"Si 2p3/2": {"r²SCAN": 108.86, "HSE06": 108.91, "PBEsol": 108.59}, "O 1s": {"r²SCAN": 538.2, "HSE06": 538.17, "PBEsol": 538.16}}, "standard_deviation_of_those_atoms'_levels_in_r²SCAN_eV": {"Si": 0.18, "O": 0.16}, "electronic_permittivity_in_the_slab's_middle_in_r²SCAN": 2.3, "change_of_the_vacuum_level_from_the_clean_face's_in_r²SCAN_eV": -0.29}, "lines": [{"line": "Si 2p3/2", "atom": "Si1", "which_is": "Si in C2H7NSi, bonded to H and N, and to 2 O of the surface", "atoms_like_it_with_itself": 1, "bond_lengths_ang": {"H": [1.47], "N": [1.68], "surface O": [1.63, 1.66]}, "height_over_the_clean_face's_outermost_heavy_atom_ang": 0.2, "binding_energy_eV": {"r²SCAN": 107.79, "HSE06": 107.85, "PBEsol": 107.61}, "shifts": [{"from": "the substrate's own line", "eV": {"r²SCAN": -1.07, "HSE06": -1.06, "PBEsol": -0.97}, "initial-state_part_in_r²SCAN_eV": -0.98, "final-state_part_in_r²SCAN_eV": -0.09}, {"from": "free SiH(NMe2)3's Si bonded to H and 3 N", "eV": {"r²SCAN": 1.63, "HSE06": 1.64, "PBEsol": 1.53}, "initial-state_part_in_r²SCAN_eV": 1.98, "final-state_part_in_r²SCAN_eV": -0.35}], "in_r²SCAN": {"bader_charge_without_and_with_the_hole_e": [3.06, 2.96], "species'_gain_of_bader_electrons_with_the_hole": 0.37, "correction_for_the_hole's_images_already_included_eV": 2.43}}, {"line": "N 1s", "atom": "N2", "which_is": "N in C2H7NSi, bonded to 2 C and Si", "atoms_like_it_with_itself": 1, "bond_lengths_ang": {"C": [1.45, 1.45], "Si": [1.68]}, "height_over_the_clean_face's_outermost_heavy_atom_ang": 1.9, "binding_energy_eV": {"r²SCAN": 404.37, "HSE06": 404.4, "PBEsol": 404.49}, "shifts": [{"from": "free SiH(NMe2)3's N bonded to 2 C and Si", "eV": {"r²SCAN": 0.62, "HSE06": 0.62, "PBEsol": 0.58}, "initial-state_part_in_r²SCAN_eV": 1.04, "final-state_part_in_r²SCAN_eV": -0.42}], "in_r²SCAN": {"bader_charge_without_and_with_the_hole_e": [-1.59, -1.34], "species'_gain_of_bader_electrons_with_the_hole": 0.12, "correction_for_the_hole's_images_already_included_eV": 2.57}}, {"line": "C 1s", "atom": "C3", "which_is": "C in C2H7NSi, bonded to 3 H and N", "atoms_like_it_with_itself": 2, "bond_lengths_ang": {"H": [1.09, 1.1, 1.1], "N": [1.45]}, "height_over_the_clean_face's_outermost_heavy_atom_ang": 2.6, "binding_energy_eV": {"r²SCAN": 291.43, "HSE06": 291.46, "PBEsol": 291.38}, "shifts": [{"from": "free SiH(NMe2)3's C bonded to 3 H and N", "eV": {"r²SCAN": 0.3, "HSE06": 0.32, "PBEsol": 0.27}, "initial-state_part_in_r²SCAN_eV": 0.69, "final-state_part_in_r²SCAN_eV": -0.39}], "in_r²SCAN": {"bader_charge_without_and_with_the_hole_e": [0.39, -0.75], "species'_gain_of_bader_electrons_with_the_hole": 0.08, "range_of_the_like_atoms'_initial-state_shifts_from_this_one_eV": [0.0, 0.07], "correction_for_the_hole's_images_already_included_eV": 2.63}}, {"line": "O 1s", "atom": "O4", "which_is": "surface O bonded to Si, and to Si of the species", "atoms_like_it_with_itself": 2, "bond_lengths_ang": {"Si": [1.61], "species Si": [1.63]}, "height_over_the_clean_face's_outermost_heavy_atom_ang": -0.3, "binding_energy_eV": {"r²SCAN": 538.12, "HSE06": 538.1, "PBEsol": 538.11}, "shifts": [{"from": "the substrate's own line", "eV": {"r²SCAN": -0.08, "HSE06": -0.07, "PBEsol": -0.05}, "initial-state_part_in_r²SCAN_eV": -0.16, "final-state_part_in_r²SCAN_eV": 0.08}], "in_r²SCAN": {"bader_charge_without_and_with_the_hole_e": [-1.62, -0.9], "range_of_the_like_atoms'_initial-state_shifts_from_this_one_eV": [0.0, 0.1], "correction_for_the_hole's_images_already_included_eV": 2.36}}], "agreement_of_the_functionals": {"shifts_whose_sign_they_agree_on": 4, "shifts_whose_sign_they_disagree_on": 0, "other_shifts_within_0.1_eV_of_zero_in_one_or_more": 1, "their_mean_span": "0.07 eV, or 9% of the shifts' mean size"}, "clean_face's_top_atoms'_binding_energies_in_r²SCAN_eV": ["O bonded to H and Si, 0.0 Å deep: 537.80", "O bonded to H and Si, 0.4 Å deep: 538.92", "Si bonded to 4 O, 1.7 Å deep: 108.88", "O bonded to 2 Si, 2.8 Å deep: 538.15"], "structure": {"about": "In Å, with z along the outward normal. The atoms with lines are numbered, and the rest of the species and the slab's nearest atoms follow.", "cell_ang": [[12.048, 0.0, 0.0], [-0.184, 12.041, 0.0], [0.0, 0.0, 24.0]], "atoms": ["Si1 0.00 0.00 0.00", "N2 -0.13 0.01 1.68", "C3 -0.62 -1.12 2.43", "O4 1.24 0.95 -0.49", "H 0.21 -1.38 -0.44", "C -0.09 1.26 2.43", "H -0.63 -2.02 1.81", "H -1.64 -0.96 2.80", "H 0.03 -1.31 3.30", "H -1.09 1.55 2.77", "H 0.32 2.06 1.82", "H 0.55 1.14 3.31", "Si 1.30 2.18 -1.53", "O -1.33 0.59 -0.81", "H 1.51 -2.99 -0.13", "O -0.19 2.79 -1.70", "O 2.30 3.32 -0.94", "O 1.83 1.66 -3.00", "H -2.53 -0.78 -0.37", "O 1.42 -3.82 -0.61", "O -1.10 -3.55 -1.51", "O -2.61 -1.73 -0.20", "Si 0.44 -3.85 -1.90", "O 0.83 -2.70 -2.96", "Si -1.59 1.95 -1.67", "Si -2.48 -2.67 -1.50"]}, "run_times": ["the ground state of a slab in VASP, in PBEsol and then r²SCAN and then HSE06, with its answer to a field (110 atoms): 1,051 s on 16 vCPUs (AMD EPYC).", "a core hole of a slab in VASP, in PBEsol and then r²SCAN and then HSE06, 4 runs (110 atoms): 371 to 1,154 s each on 16 vCPUs (AMD EPYC, Intel Xeon)."]}